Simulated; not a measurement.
{"formula": "CrTiGeO6", "space_group": "P4_2nm", "property": "electric field gradients and quadrupole couplings", "method": {"name": "r²SCAN+U (U = 1 eV on Cr and 1.4 eV on Ti)", "program": "dft", "known_error": "In our tests on 74 crystals, none a known magnet or with a U, 83 quadrupole couplings lay typically 10% from the measured ones, but small ones can be far off, and in four salts with nearly degenerate d orbitals Fe's Mössbauer splittings were mostly 1.6 to 3 times too large."}, "notes": ["The gradients are for atoms at rest. Vzz is the tensor's principal value of largest size. A coupling is the size of eQVzz/h, for the isotope's tabulated quadrupole moment Q (Stone, IAEA, INDC(NDS)-0833, 2021). A site's number counts its element's sites in the structure's order.", "The gradients are those of the magnetic state, whose order, uneven filling of the orbitals or slight distortion can give a site a gradient or an asymmetry that the structure's symmetry forbids. Where it makes a site's atoms differ, the largest is given. An NQR line leaves out the hyperfine field of that order, which would split it.", "The remaining notes are on the crystal's structure and ground state.", "r²SCAN+U can choose the wrong magnetic order, or give one to a crystal that really has none."], "caution": "Some of these results are doubtful; see the notes after them.", "values": {"sites": {"Cr": {"Vzz_1e21_V_per_m2": -9.28, "asymmetry": 0.24, "isotope": "53Cr", "quadrupole_coupling_size_MHz": 33.6, "highest_NQR_line_MHz": 17.0}, "Ti": {"Vzz_1e21_V_per_m2": 2.33, "asymmetry": 0.04, "Vzz_axis": "at right angles to c", "isotope": "49Ti", "quadrupole_coupling_size_MHz": 13.9, "highest_NQR_line_MHz": 2.99}, "Ge": {"Vzz_1e21_V_per_m2": -1.77, "asymmetry": 0.04, "isotope": "73Ge", "quadrupole_coupling_size_MHz": 8.4, "highest_NQR_line_MHz": 1.4}, "O1": {"Vzz_1e21_V_per_m2": -6.73, "asymmetry": 0.6, "isotope": "17O", "quadrupole_coupling_size_MHz": 4.17, "highest_NQR_line_MHz": 1.18}, "O2": {"Vzz_1e21_V_per_m2": 6.32, "asymmetry": 0.6, "isotope": "17O", "quadrupole_coupling_size_MHz": 3.91, "highest_NQR_line_MHz": 1.1}, "O3": {"Vzz_1e21_V_per_m2": 7.19, "asymmetry": 0.83, "isotope": "17O", "quadrupole_coupling_size_MHz": 4.45, "highest_NQR_line_MHz": 1.21}}}, "structure": {"cell": {"a": 4.471, "c": 8.789}, "sites": [["Cr", "2a", 0, 0, 0], ["Ti", "2a", 0, 0, 0.3283], ["Ge", "2a", 0, 0, 0.6669], ["O", "4c", 0.1911, 0.1911, 0.8318], ["O", "4c", 0.199, 0.199, 0.5049], ["O", "4c", 0.2011, 0.2011, 0.1658]], "relaxed_in": "r²SCAN+U (U = 1 eV on Cr and 1.4 eV on Ti)", "starting_structure": "a calculated one from the Alexandria database"}, "ground_state": {"method": "r²SCAN+U", "program": "dft", "energy_above_hull_meV_per_atom": 49, "magnetic_order": "antiferromagnetic"}, "notes_on_the_results": {"notes": ["Among the atoms of Ti, Vzz lies along 2 different directions.", "Where the asymmetry is near 1, Vzz's sign and axis say little.", "The remaining notes are on the crystal's structure and ground state.", "The electrons with a U may settle in several states, and this is the lowest that a search found in this cell.", "In our tests on oxides of tetravalent or pentavalent Cr, so narrow a gap in r²SCAN with a U was typically a quarter of HSE06's. So it may be several times too narrow, though the only one that we could set against measurement was too wide."]}, "run_times": {"this_property": ["r²SCAN+U single point with electric field gradients (36 atoms, 144 k-points, spin-polarised): 37 s on 16 vCPUs (AMD EPYC)."]}}